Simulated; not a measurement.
{"series": "On fluorides and fluorinated surfaces, AlF(CH₃)₂ hands one CH₃ to a metal atom, and leaves with one of the surface's halogen atoms", "what_changes": "the surface", "about": "These values are gathered from the members' own records, and the series may have further members that aren't given here. A pair of members is compared in the methods that have both. The methods disagree on it if two put it in opposite orders, each by more than any stated margin, and it's otherwise too close to tell if one is within that margin. Signs are counted likewise. A percentage is null where the mean size is within the margin. Agreement between methods doesn't show that they're right.", "quantities": [{"quantity": "the barrier from the lowest earlier minimum on the surface to the saddle, in eV", "methods_and_checks": [{"for": ["LiF(100)", "fluorinated wurtzite ZnO(10-10), with 11.9 F per nm²"], "about": "A model of a step in thermal atomic layer etching. Materials and reagents are varied systematically, so this pair needn't be a known or workable etch. A star marks what is bound to the surface. Each gas is the one written molecule, though some would condense or form dimers, as those of Al and Ga do strongly. Plane-wave PAW DFT on slabs in the DFT code, with no zero-point terms. A learned potential proposed the structures, r²SCAN+rVV10 converged them, and any other method is a single point on those. This sort missed our check against the temperatures at which chlorosilanes begin to exchange Cl for F on fluoride powders, which tests only an order. Over 14 cases, the path's highest point over the free reagent in r²SCAN+rVV10 put 16 of 22 like pairs (73%) in the measured order, where the mark was 75% and chance gives 50%. No other reagent or sort of surface was tested. Si(CH₃)₄, which doesn't react, lay above SiCl₄ on 5 of the 5 fluorides that have both values, where the mark was 5 of 6. No single step's measured barrier was found. RPBE has no dispersion term, so can put a state that dispersion binds, as it does a large adsorbed molecule, far too high. The methods' agreement is therefore also counted without it. A search with twice the effort and another seed led DFT to a highest saddle or a product over 0.1 eV lower in 8 of 28 repeated cases (by up to 1.19 eV), and to another sort of outcome in 3. On bare oxides alone, it found a lower one in 4 of 7. "}, {"for": ["α-cristobalite SiO₂(101) with 4.9 F per nm²"], "about": "A model of a step in thermal atomic layer etching. Materials and reagents are varied systematically, so this pair needn't be a known or workable etch. A star marks what is bound to the surface. Each gas is the one written molecule, though some would condense or form dimers, as those of Al and Ga do strongly. Plane-wave PAW DFT on slabs in the DFT code, with no zero-point terms. A learned potential proposed the structures, r²SCAN+rVV10 converged them, and any other method is a single point on those. This sort missed our check against the temperatures at which chlorosilanes begin to exchange Cl for F on fluoride powders, which tests only an order. Over 14 cases, the path's highest point over the free reagent in r²SCAN+rVV10 put 16 of 22 like pairs (73%) in the measured order, where the mark was 75% and chance gives 50%. No other reagent or sort of surface was tested. Si(CH₃)₄, which doesn't react, lay above SiCl₄ on 5 of the 5 fluorides that have both values, where the mark was 5 of 6. No single step's measured barrier was found. RPBE has no dispersion term, so can put a state that dispersion binds, as it does a large adsorbed molecule, far too high. The methods' agreement is therefore also counted without it. A value “on a cluster” is a hybrid's on the slab, corrected to the named method on a cluster that is cut from it, and so isn't independent of that hybrid's. A search with twice the effort and another seed led DFT to a highest saddle or a product over 0.1 eV lower in 8 of 28 repeated cases (by up to 1.19 eV), and to another sort of outcome in 3. On bare oxides alone, it found a lower one in 4 of 7. "}], "members": [{"member": "LiF(100)", "note": "F* + AlF(CH₃)₂ → CH₃* + AlF₂(CH₃). Al goes to a bridging F of the same Li atom. The path rises with no saddle."}, {"member": "fluorinated wurtzite ZnO(10-10), with 11.9 F per nm²", "note": "F* + AlF(CH₃)₂ → CH₃* + AlF₂(CH₃). Al goes to a bridging F of the same Zn atom. The Al–F bond is already made at the path's start, and its forming may have a barrier. In r²SCAN+rVV10 this path's own products lie 0.9 eV above the saddle. It's on the prepared surface, which can rebuild to a lower form. Its own record lists a doubt.", "r²SCAN+rVV10": 0.51, "HSE06-D3(BJ)": 0.64, "rev-vdW-DF2": 0.57, "RPBE": 0.87}, {"member": "α-cristobalite SiO₂(101) with 4.9 F per nm²", "note": "F* + AlF(CH₃)₂ → CH₃* + AlF₂(CH₃). Al goes to a terminal F of the same Si atom. The Al–F bond is already made at the path's start, and its forming may have a barrier.", "r²SCAN+rVV10": 0.85, "CCSD(T) on a cluster": 0.97, "HSE06-D3(BJ)": 0.86, "rev-vdW-DF2": 0.82, "RPBE": 0.99, "ωB97M-V": 0.89}], "agreement": {"margin": 0.03, "all methods but RPBE and CCSD(T) on a cluster": {"on_each_member's_sign": {"agree": 2, "disagree": 0}, "on_each_pair's_order": {"agree": 1, "disagree": 0}}, "all methods": {"on_each_member's_sign": {"agree": 2, "disagree": 0}, "on_each_pair's_order": {"agree": 1, "disagree": 0}}, "HSE06-D3(BJ) against r²SCAN+rVV10": {"on_each_member's_sign": {"agree": 2, "disagree": 0}, "on_each_pair's_order": {"agree": 1, "disagree": 0}, "mean_difference": 0.07, "mean_absolute_difference_as_percent_of_the_mean_size": 10.3, "mean_absolute_difference_in_changes_between_members_as_percent_of_their_mean_size": 35.3}, "rev-vdW-DF2 against r²SCAN+rVV10": {"on_each_member's_sign": {"agree": 2, "disagree": 0}, "on_each_pair's_order": {"agree": 1, "disagree": 0}, "mean_difference": 0.015, "mean_absolute_difference_as_percent_of_the_mean_size": 6.6, "mean_absolute_difference_in_changes_between_members_as_percent_of_their_mean_size": 26.5}, "RPBE against r²SCAN+rVV10": {"on_each_member's_sign": {"agree": 2, "disagree": 0}, "on_each_pair's_order": {"agree": 1, "disagree": 0}, "mean_difference": 0.25, "mean_absolute_difference_as_percent_of_the_mean_size": 36.8, "mean_absolute_difference_in_changes_between_members_as_percent_of_their_mean_size": 64.7}}}, {"quantity": "the largest rise on the whole way from the reactants to the products, any desorption included, in eV", "methods_and_checks": [{"for": ["LiF(100)", "fluorinated wurtzite ZnO(10-10), with 11.9 F per nm²"], "about": "A model of a step in thermal atomic layer etching. Materials and reagents are varied systematically, so this pair needn't be a known or workable etch. A star marks what is bound to the surface. Each gas is the one written molecule, though some would condense or form dimers, as those of Al and Ga do strongly. Plane-wave PAW DFT on slabs in the DFT code, with no zero-point terms. A learned potential proposed the structures, r²SCAN+rVV10 converged them, and any other method is a single point on those. This sort missed our check against the temperatures at which chlorosilanes begin to exchange Cl for F on fluoride powders, which tests only an order. Over 14 cases, the path's highest point over the free reagent in r²SCAN+rVV10 put 16 of 22 like pairs (73%) in the measured order, where the mark was 75% and chance gives 50%. No other reagent or sort of surface was tested. Si(CH₃)₄, which doesn't react, lay above SiCl₄ on 5 of the 5 fluorides that have both values, where the mark was 5 of 6. No single step's measured barrier was found. RPBE has no dispersion term, so can put a state that dispersion binds, as it does a large adsorbed molecule, far too high. The methods' agreement is therefore also counted without it. A search with twice the effort and another seed led DFT to a highest saddle or a product over 0.1 eV lower in 8 of 28 repeated cases (by up to 1.19 eV), and to another sort of outcome in 3. On bare oxides alone, it found a lower one in 4 of 7. "}, {"for": ["α-cristobalite SiO₂(101) with 4.9 F per nm²"], "about": "A model of a step in thermal atomic layer etching. Materials and reagents are varied systematically, so this pair needn't be a known or workable etch. A star marks what is bound to the surface. Each gas is the one written molecule, though some would condense or form dimers, as those of Al and Ga do strongly. Plane-wave PAW DFT on slabs in the DFT code, with no zero-point terms. A learned potential proposed the structures, r²SCAN+rVV10 converged them, and any other method is a single point on those. This sort missed our check against the temperatures at which chlorosilanes begin to exchange Cl for F on fluoride powders, which tests only an order. Over 14 cases, the path's highest point over the free reagent in r²SCAN+rVV10 put 16 of 22 like pairs (73%) in the measured order, where the mark was 75% and chance gives 50%. No other reagent or sort of surface was tested. Si(CH₃)₄, which doesn't react, lay above SiCl₄ on 5 of the 5 fluorides that have both values, where the mark was 5 of 6. No single step's measured barrier was found. RPBE has no dispersion term, so can put a state that dispersion binds, as it does a large adsorbed molecule, far too high. The methods' agreement is therefore also counted without it. A value “on a cluster” is a hybrid's on the slab, corrected to the named method on a cluster that is cut from it, and so isn't independent of that hybrid's. A search with twice the effort and another seed led DFT to a highest saddle or a product over 0.1 eV lower in 8 of 28 repeated cases (by up to 1.19 eV), and to another sort of outcome in 3. On bare oxides alone, it found a lower one in 4 of 7. "}], "members": [{"member": "LiF(100)", "note": "F* + AlF(CH₃)₂ → CH₃* + AlF₂(CH₃). Al goes to a bridging F of the same Li atom. The path was followed only to where the leaving halogen is still bonded to the surface, so a saddle may follow, and the rise may be larger. No saddle was found on its path. Its own record lists a doubt.", "r²SCAN+rVV10": 3.23, "HSE06-D3(BJ)": 3.28, "rev-vdW-DF2": 2.92, "RPBE": 2.29, "ωB97M-V": 3.09}, {"member": "fluorinated wurtzite ZnO(10-10), with 11.9 F per nm²", "note": "F* + AlF(CH₃)₂ → CH₃* + AlF₂(CH₃). Al goes to a bridging F of the same Zn atom. The Al–F bond is already made at the path's start, and its forming may have a barrier. In r²SCAN+rVV10 this path's own products lie 0.9 eV above the saddle. It's on the prepared surface, which can rebuild to a lower form. Its path ends far above the lowest product."}, {"member": "α-cristobalite SiO₂(101) with 4.9 F per nm²", "note": "F* + AlF(CH₃)₂ → CH₃* + AlF₂(CH₃). Al goes to a terminal F of the same Si atom. The Al–F bond is already made at the path's start, and its forming may have a barrier.", "r²SCAN+rVV10": 0.85, "CCSD(T) on a cluster": 0.97, "HSE06-D3(BJ)": 0.86, "rev-vdW-DF2": 0.82, "RPBE": 1.03, "ωB97M-V": 0.89}], "agreement": {"margin": 0.03, "all methods but RPBE and CCSD(T) on a cluster": {"on_each_member's_sign": {"agree": 2, "disagree": 0}, "on_each_pair's_order": {"agree": 1, "disagree": 0}}, "all methods": {"on_each_member's_sign": {"agree": 2, "disagree": 0}, "on_each_pair's_order": {"agree": 1, "disagree": 0}}, "HSE06-D3(BJ) against r²SCAN+rVV10": {"on_each_member's_sign": {"agree": 2, "disagree": 0}, "on_each_pair's_order": {"agree": 1, "disagree": 0}, "mean_difference": 0.03, "mean_absolute_difference_as_percent_of_the_mean_size": 1.5, "mean_absolute_difference_in_changes_between_members_as_percent_of_their_mean_size": 1.7}, "rev-vdW-DF2 against r²SCAN+rVV10": {"on_each_member's_sign": {"agree": 2, "disagree": 0}, "on_each_pair's_order": {"agree": 1, "disagree": 0}, "mean_difference": -0.17, "mean_absolute_difference_as_percent_of_the_mean_size": 8.3, "mean_absolute_difference_in_changes_between_members_as_percent_of_their_mean_size": 11.8}, "ωB97M-V against r²SCAN+rVV10": {"on_each_member's_sign": {"agree": 2, "disagree": 0}, "on_each_pair's_order": {"agree": 1, "disagree": 0}, "mean_difference": -0.05, "mean_absolute_difference_as_percent_of_the_mean_size": 4.4, "mean_absolute_difference_in_changes_between_members_as_percent_of_their_mean_size": 7.6}, "RPBE against r²SCAN+rVV10": {"on_each_member's_sign": {"agree": 2, "disagree": 0}, "on_each_pair's_order": {"agree": 1, "disagree": 0}, "mean_difference": -0.38, "mean_absolute_difference_as_percent_of_the_mean_size": 27.5, "mean_absolute_difference_in_changes_between_members_as_percent_of_their_mean_size": 47.1}}}, {"quantity": "the saddle's energy from the gas, in eV", "methods_and_checks": [{"for": ["LiF(100)", "fluorinated wurtzite ZnO(10-10), with 11.9 F per nm²"], "about": "A model of a step in thermal atomic layer etching. Materials and reagents are varied systematically, so this pair needn't be a known or workable etch. A star marks what is bound to the surface. Each gas is the one written molecule, though some would condense or form dimers, as those of Al and Ga do strongly. Plane-wave PAW DFT on slabs in the DFT code, with no zero-point terms. A learned potential proposed the structures, r²SCAN+rVV10 converged them, and any other method is a single point on those. This sort missed our check against the temperatures at which chlorosilanes begin to exchange Cl for F on fluoride powders, which tests only an order. Over 14 cases, the path's highest point over the free reagent in r²SCAN+rVV10 put 16 of 22 like pairs (73%) in the measured order, where the mark was 75% and chance gives 50%. No other reagent or sort of surface was tested. Si(CH₃)₄, which doesn't react, lay above SiCl₄ on 5 of the 5 fluorides that have both values, where the mark was 5 of 6. No single step's measured barrier was found. RPBE has no dispersion term, so can put a state that dispersion binds, as it does a large adsorbed molecule, far too high. The methods' agreement is therefore also counted without it. A search with twice the effort and another seed led DFT to a highest saddle or a product over 0.1 eV lower in 8 of 28 repeated cases (by up to 1.19 eV), and to another sort of outcome in 3. On bare oxides alone, it found a lower one in 4 of 7. "}, {"for": ["α-cristobalite SiO₂(101) with 4.9 F per nm²"], "about": "A model of a step in thermal atomic layer etching. Materials and reagents are varied systematically, so this pair needn't be a known or workable etch. A star marks what is bound to the surface. Each gas is the one written molecule, though some would condense or form dimers, as those of Al and Ga do strongly. Plane-wave PAW DFT on slabs in the DFT code, with no zero-point terms. A learned potential proposed the structures, r²SCAN+rVV10 converged them, and any other method is a single point on those. This sort missed our check against the temperatures at which chlorosilanes begin to exchange Cl for F on fluoride powders, which tests only an order. Over 14 cases, the path's highest point over the free reagent in r²SCAN+rVV10 put 16 of 22 like pairs (73%) in the measured order, where the mark was 75% and chance gives 50%. No other reagent or sort of surface was tested. Si(CH₃)₄, which doesn't react, lay above SiCl₄ on 5 of the 5 fluorides that have both values, where the mark was 5 of 6. No single step's measured barrier was found. RPBE has no dispersion term, so can put a state that dispersion binds, as it does a large adsorbed molecule, far too high. The methods' agreement is therefore also counted without it. A value “on a cluster” is a hybrid's on the slab, corrected to the named method on a cluster that is cut from it, and so isn't independent of that hybrid's. A search with twice the effort and another seed led DFT to a highest saddle or a product over 0.1 eV lower in 8 of 28 repeated cases (by up to 1.19 eV), and to another sort of outcome in 3. On bare oxides alone, it found a lower one in 4 of 7. "}], "members": [{"member": "LiF(100)", "note": "F* + AlF(CH₃)₂ → CH₃* + AlF₂(CH₃). Al goes to a bridging F of the same Li atom. The path rises with no saddle."}, {"member": "fluorinated wurtzite ZnO(10-10), with 11.9 F per nm²", "note": "F* + AlF(CH₃)₂ → CH₃* + AlF₂(CH₃). Al goes to a bridging F of the same Zn atom. The Al–F bond is already made at the path's start, and its forming may have a barrier. In r²SCAN+rVV10 this path's own products lie 0.9 eV above the saddle. It's on the prepared surface, which can rebuild to a lower form. Its own record lists a doubt.", "r²SCAN+rVV10": -1.34, "HSE06-D3(BJ)": -1.05, "rev-vdW-DF2": -0.87, "RPBE": 0.38}, {"member": "α-cristobalite SiO₂(101) with 4.9 F per nm²", "note": "F* + AlF(CH₃)₂ → CH₃* + AlF₂(CH₃). Al goes to a terminal F of the same Si atom. The Al–F bond is already made at the path's start, and its forming may have a barrier.", "r²SCAN+rVV10": 0.23, "CCSD(T) on a cluster": 0.4, "HSE06-D3(BJ)": 0.28, "rev-vdW-DF2": 0.37, "RPBE": 1.03, "ωB97M-V": 0.3}], "agreement": {"margin": 0.03, "all methods but RPBE and CCSD(T) on a cluster": {"on_each_member's_sign": {"agree": 2, "disagree": 0}, "on_each_pair's_order": {"agree": 1, "disagree": 0}}, "all methods": {"on_each_member's_sign": {"agree": 1, "disagree": 1}, "on_each_pair's_order": {"agree": 1, "disagree": 0}}, "HSE06-D3(BJ) against r²SCAN+rVV10": {"on_each_member's_sign": {"agree": 2, "disagree": 0}, "on_each_pair's_order": {"agree": 1, "disagree": 0}, "mean_difference": 0.17, "mean_absolute_difference_as_percent_of_the_mean_size": 21.7, "mean_absolute_difference_in_changes_between_members_as_percent_of_their_mean_size": 15.3}, "rev-vdW-DF2 against r²SCAN+rVV10": {"on_each_member's_sign": {"agree": 2, "disagree": 0}, "on_each_pair's_order": {"agree": 1, "disagree": 0}, "mean_difference": 0.305, "mean_absolute_difference_as_percent_of_the_mean_size": 38.9, "mean_absolute_difference_in_changes_between_members_as_percent_of_their_mean_size": 21.0}, "RPBE against r²SCAN+rVV10": {"on_each_member's_sign": {"agree": 1, "disagree": 1}, "on_each_pair's_order": {"agree": 1, "disagree": 0}, "mean_difference": 1.26, "mean_absolute_difference_as_percent_of_the_mean_size": 160.5, "mean_absolute_difference_in_changes_between_members_as_percent_of_their_mean_size": 58.6}}}, {"quantity": "the adsorption energy, in eV", "methods_and_checks": [{"for": ["LiF(100)", "fluorinated wurtzite ZnO(10-10), with 11.9 F per nm²"], "about": "A model of a step in thermal atomic layer etching. Materials and reagents are varied systematically, so this pair needn't be a known or workable etch. A star marks what is bound to the surface. Each gas is the one written molecule, though some would condense or form dimers, as those of Al and Ga do strongly. Plane-wave PAW DFT on slabs in the DFT code, with no zero-point terms. A learned potential proposed the structures, r²SCAN+rVV10 converged them, and any other method is a single point on those. This sort missed our check against the temperatures at which chlorosilanes begin to exchange Cl for F on fluoride powders, which tests only an order. Over 14 cases, the path's highest point over the free reagent in r²SCAN+rVV10 put 16 of 22 like pairs (73%) in the measured order, where the mark was 75% and chance gives 50%. No other reagent or sort of surface was tested. Si(CH₃)₄, which doesn't react, lay above SiCl₄ on 5 of the 5 fluorides that have both values, where the mark was 5 of 6. No single step's measured barrier was found. RPBE has no dispersion term, so can put a state that dispersion binds, as it does a large adsorbed molecule, far too high. The methods' agreement is therefore also counted without it. A search with twice the effort and another seed led DFT to a highest saddle or a product over 0.1 eV lower in 8 of 28 repeated cases (by up to 1.19 eV), and to another sort of outcome in 3. On bare oxides alone, it found a lower one in 4 of 7. "}, {"for": ["α-cristobalite SiO₂(101) with 4.9 F per nm²"], "about": "A model of a step in thermal atomic layer etching. Materials and reagents are varied systematically, so this pair needn't be a known or workable etch. A star marks what is bound to the surface. Each gas is the one written molecule, though some would condense or form dimers, as those of Al and Ga do strongly. Plane-wave PAW DFT on slabs in the DFT code, with no zero-point terms. A learned potential proposed the structures, r²SCAN+rVV10 converged them, and any other method is a single point on those. This sort missed our check against the temperatures at which chlorosilanes begin to exchange Cl for F on fluoride powders, which tests only an order. Over 14 cases, the path's highest point over the free reagent in r²SCAN+rVV10 put 16 of 22 like pairs (73%) in the measured order, where the mark was 75% and chance gives 50%. No other reagent or sort of surface was tested. Si(CH₃)₄, which doesn't react, lay above SiCl₄ on 5 of the 5 fluorides that have both values, where the mark was 5 of 6. No single step's measured barrier was found. RPBE has no dispersion term, so can put a state that dispersion binds, as it does a large adsorbed molecule, far too high. The methods' agreement is therefore also counted without it. A value “on a cluster” is a hybrid's on the slab, corrected to the named method on a cluster that is cut from it, and so isn't independent of that hybrid's. A search with twice the effort and another seed led DFT to a highest saddle or a product over 0.1 eV lower in 8 of 28 repeated cases (by up to 1.19 eV), and to another sort of outcome in 3. On bare oxides alone, it found a lower one in 4 of 7. "}], "members": [{"member": "LiF(100)", "note": "F* + AlF(CH₃)₂ → CH₃* + AlF₂(CH₃). The gas is bound as an adduct, by its Al to the surface's F. Its own record lists a doubt.", "r²SCAN+rVV10": -1.61, "HSE06-D3(BJ)": -1.73, "rev-vdW-DF2": -1.3, "RPBE": -0.6, "ωB97M-V": -1.5}, {"member": "fluorinated wurtzite ZnO(10-10), with 11.9 F per nm²", "note": "F* + AlF(CH₃)₂ → CH₃* + AlF₂(CH₃). The gas is bound as an adduct, by its Al to the surface's F. It's on the prepared surface, which can rebuild to a lower form. Its own record lists a doubt.", "r²SCAN+rVV10": -1.85, "HSE06-D3(BJ)": -1.69, "rev-vdW-DF2": -1.44, "RPBE": -0.49}, {"member": "α-cristobalite SiO₂(101) with 4.9 F per nm²", "note": "F* + AlF(CH₃)₂ → CH₃* + AlF₂(CH₃). The gas is bound as an adduct, by its Al to the surface's F.", "r²SCAN+rVV10": -0.62, "CCSD(T) on a cluster": -0.57, "HSE06-D3(BJ)": -0.58, "rev-vdW-DF2": -0.46, "RPBE": 0.04, "ωB97M-V": -0.59}], "agreement": {"margin": 0.03, "all methods but RPBE and CCSD(T) on a cluster": {"on_each_member's_sign": {"agree": 3, "disagree": 0}, "on_each_pair's_order": {"agree": 2, "disagree": 1}}, "all methods": {"on_each_member's_sign": {"agree": 2, "disagree": 1}, "on_each_pair's_order": {"agree": 2, "disagree": 1}}, "HSE06-D3(BJ) against r²SCAN+rVV10": {"on_each_member's_sign": {"agree": 3, "disagree": 0}, "on_each_pair's_order": {"agree": 2, "disagree": 1}, "mean_difference": 0.0267, "mean_absolute_difference_as_percent_of_the_mean_size": 7.8, "mean_absolute_difference_in_changes_between_members_as_percent_of_their_mean_size": 22.8}, "rev-vdW-DF2 against r²SCAN+rVV10": {"on_each_member's_sign": {"agree": 3, "disagree": 0}, "on_each_pair's_order": {"agree": 3, "disagree": 0}, "mean_difference": 0.293, "mean_absolute_difference_as_percent_of_the_mean_size": 21.6, "mean_absolute_difference_in_changes_between_members_as_percent_of_their_mean_size": 20.3}, "ωB97M-V against r²SCAN+rVV10": {"on_each_member's_sign": {"agree": 2, "disagree": 0}, "on_each_pair's_order": {"agree": 1, "disagree": 0}, "mean_difference": 0.07, "mean_absolute_difference_as_percent_of_the_mean_size": 6.3, "mean_absolute_difference_in_changes_between_members_as_percent_of_their_mean_size": 8.1}, "RPBE against r²SCAN+rVV10": {"on_each_member's_sign": {"agree": 2, "disagree": 1}, "on_each_pair's_order": {"agree": 2, "disagree": 1}, "mean_difference": 1.01, "mean_absolute_difference_as_percent_of_the_mean_size": 74.3, "mean_absolute_difference_in_changes_between_members_as_percent_of_their_mean_size": 56.9}}}, {"quantity": "the reaction energy, in eV", "methods_and_checks": [{"for": ["LiF(100)", "fluorinated wurtzite ZnO(10-10), with 11.9 F per nm²"], "about": "A model of a step in thermal atomic layer etching. Materials and reagents are varied systematically, so this pair needn't be a known or workable etch. A star marks what is bound to the surface. Each gas is the one written molecule, though some would condense or form dimers, as those of Al and Ga do strongly. Plane-wave PAW DFT on slabs in the DFT code, with no zero-point terms. A learned potential proposed the structures, r²SCAN+rVV10 converged them, and any other method is a single point on those. This sort missed our check against the temperatures at which chlorosilanes begin to exchange Cl for F on fluoride powders, which tests only an order. Over 14 cases, the path's highest point over the free reagent in r²SCAN+rVV10 put 16 of 22 like pairs (73%) in the measured order, where the mark was 75% and chance gives 50%. No other reagent or sort of surface was tested. Si(CH₃)₄, which doesn't react, lay above SiCl₄ on 5 of the 5 fluorides that have both values, where the mark was 5 of 6. No single step's measured barrier was found. RPBE has no dispersion term, so can put a state that dispersion binds, as it does a large adsorbed molecule, far too high. The methods' agreement is therefore also counted without it. A search with twice the effort and another seed led DFT to a highest saddle or a product over 0.1 eV lower in 8 of 28 repeated cases (by up to 1.19 eV), and to another sort of outcome in 3. On bare oxides alone, it found a lower one in 4 of 7. "}, {"for": ["α-cristobalite SiO₂(101) with 4.9 F per nm²"], "about": "A model of a step in thermal atomic layer etching. Materials and reagents are varied systematically, so this pair needn't be a known or workable etch. A star marks what is bound to the surface. Each gas is the one written molecule, though some would condense or form dimers, as those of Al and Ga do strongly. Plane-wave PAW DFT on slabs in the DFT code, with no zero-point terms. A learned potential proposed the structures, r²SCAN+rVV10 converged them, and any other method is a single point on those. This sort missed our check against the temperatures at which chlorosilanes begin to exchange Cl for F on fluoride powders, which tests only an order. Over 14 cases, the path's highest point over the free reagent in r²SCAN+rVV10 put 16 of 22 like pairs (73%) in the measured order, where the mark was 75% and chance gives 50%. No other reagent or sort of surface was tested. Si(CH₃)₄, which doesn't react, lay above SiCl₄ on 5 of the 5 fluorides that have both values, where the mark was 5 of 6. No single step's measured barrier was found. RPBE has no dispersion term, so can put a state that dispersion binds, as it does a large adsorbed molecule, far too high. The methods' agreement is therefore also counted without it. A value “on a cluster” is a hybrid's on the slab, corrected to the named method on a cluster that is cut from it, and so isn't independent of that hybrid's. A search with twice the effort and another seed led DFT to a highest saddle or a product over 0.1 eV lower in 8 of 28 repeated cases (by up to 1.19 eV), and to another sort of outcome in 3. On bare oxides alone, it found a lower one in 4 of 7. "}], "members": [{"member": "LiF(100)", "note": "F* + AlF(CH₃)₂ → CH₃* + AlF₂(CH₃). Its own record lists a doubt.", "r²SCAN+rVV10": 1.62, "HSE06-D3(BJ)": 1.55, "rev-vdW-DF2": 1.62, "RPBE": 1.69, "ωB97M-V": 1.59}, {"member": "fluorinated wurtzite ZnO(10-10), with 11.9 F per nm²", "note": "F* + AlF(CH₃)₂ → CH₃* + AlF₂(CH₃). It's on the prepared surface, which can rebuild to a lower form. The surface after is in the lowest form that was found with the ligand on that atom, and not the path's own. In that form the metal atom has moved by 4.5 Å, and the value includes that. In that form, 1 of the surface's own O has changed site. That state's energy includes this, on which the methods can differ much. Its own record lists a doubt.", "r²SCAN+rVV10": -0.75, "rev-vdW-DF2": -0.82, "RPBE": -0.79, "HSE06-D3(BJ)": -0.67}, {"member": "α-cristobalite SiO₂(101) with 4.9 F per nm²", "note": "F* + AlF(CH₃)₂ → CH₃* + AlF₂(CH₃).", "r²SCAN+rVV10": -0.6, "CCSD(T) on a cluster": -0.63, "HSE06-D3(BJ)": -0.64, "rev-vdW-DF2": -0.67, "RPBE": -0.56, "ωB97M-V": -0.63}], "agreement": {"margin": 0.03, "all methods but RPBE and CCSD(T) on a cluster": {"on_each_member's_sign": {"agree": 3, "disagree": 0}, "on_each_pair's_order": {"agree": 2, "disagree": 0, "too_close_to_tell": 1}}, "all methods": {"on_each_member's_sign": {"agree": 3, "disagree": 0}, "on_each_pair's_order": {"agree": 2, "disagree": 0, "too_close_to_tell": 1}}, "HSE06-D3(BJ) against r²SCAN+rVV10": {"on_each_member's_sign": {"agree": 3, "disagree": 0}, "on_each_pair's_order": {"agree": 2, "disagree": 0, "too_close_to_tell": 1}, "mean_difference": -0.01, "mean_absolute_difference_as_percent_of_the_mean_size": 6.4, "mean_absolute_difference_in_changes_between_members_as_percent_of_their_mean_size": 6.3}, "rev-vdW-DF2 against r²SCAN+rVV10": {"on_each_member's_sign": {"agree": 3, "disagree": 0}, "on_each_pair's_order": {"agree": 3, "disagree": 0}, "mean_difference": -0.0467, "mean_absolute_difference_as_percent_of_the_mean_size": 4.7, "mean_absolute_difference_in_changes_between_members_as_percent_of_their_mean_size": 3.0}, "ωB97M-V against r²SCAN+rVV10": {"on_each_member's_sign": {"agree": 2, "disagree": 0}, "on_each_pair's_order": {"agree": 1, "disagree": 0}, "mean_difference": -0.03, "mean_absolute_difference_as_percent_of_the_mean_size": 2.7, "mean_absolute_difference_in_changes_between_members_as_percent_of_their_mean_size": 0.0}, "RPBE against r²SCAN+rVV10": {"on_each_member's_sign": {"agree": 3, "disagree": 0}, "on_each_pair's_order": {"agree": 3, "disagree": 0}, "mean_difference": 0.0233, "mean_absolute_difference_as_percent_of_the_mean_size": 5.1, "mean_absolute_difference_in_changes_between_members_as_percent_of_their_mean_size": 4.6}}}]}